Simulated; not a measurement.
{"formula": "Mg3RhCu2", "space_group": "P4/mmm", "property": "electric field gradients and quadrupole couplings", "method": {"name": "r²SCAN", "program": "dft", "known_error": "In our tests on 74 crystals, 83 quadrupole couplings of various elements lay typically 10% from the measured ones, and within 25% four times in five, though small ones can be far off."}, "notes": ["The gradients are for atoms at rest. Vzz is the tensor's principal value of largest size. A coupling is the size of eQVzz/h, for the isotope's tabulated quadrupole moment Q (Stone, IAEA, INDC(NDS)-0833, 2021). A site's number counts its element's sites in the structure's order."], "caution": "Some of these results are doubtful; see the notes after them.", "values": {"sites": {"Mg1": {"Vzz_1e21_V_per_m2": -0.08, "asymmetry": 0.0, "isotope": "25Mg", "quadrupole_coupling_size_MHz": 0.394, "highest_NQR_line_MHz": 0.118}, "Mg2": {"Vzz_1e21_V_per_m2": 0.1, "asymmetry": 0.0, "isotope": "25Mg", "quadrupole_coupling_size_MHz": 0.458, "highest_NQR_line_MHz": 0.137}, "Rh": {"Vzz_1e21_V_per_m2": 3.5, "asymmetry": 0.0}, "Cu": {"Vzz_1e21_V_per_m2": -1.25, "asymmetry": 0.0, "Vzz_axis": "along c", "isotope": "63Cu", "quadrupole_coupling_size_MHz": 6.66, "highest_NQR_line_MHz": 3.33}}}, "structure": {"cell": {"a": 3.123, "c": 9.272}, "sites": [["Mg", "1a", 0, 0, 0], ["Mg", "2g", 0, 0, 0.3401], ["Rh", "1d", 0.5, 0.5, 0.5], ["Cu", "2h", 0.5, 0.5, 0.1707]], "relaxed_in": "r²SCAN", "starting_structure": "a calculated one from the Alexandria database"}, "ground_state": {"method": "r²SCAN", "program": "dft", "energy_above_hull_meV_per_atom": 58, "magnetic_order": "none"}, "notes_on_the_results": {"notes": ["By Löwdin's projections, Cu's d orbitals hold 9.86 electrons, and dxy + dx²−y² − (dxz + dyz)/2 − dz² is 0.00, with z along the axis of Vzz. These counts move charge from anions to cations, so they compare only between sites with like neighbours, and to about 0.03 electron. A positive imbalance makes Vzz more positive, but uneven p orbitals, which aren't counted, often outweigh it.", "At Mg1, Mg2 and Rh, a coarser mesh of k-points may change the gradient by up to a quarter, or by 0.04 × 10²¹ V/m² where it is small."]}, "run_times": {"this_property": ["r²SCAN single point with electric field gradients (6 atoms, 4,332 k-points): 10 s on 16 vCPUs (AMD EPYC).", "r²SCAN single point with electric field gradients (6 atoms, 2,000 k-points): 16 s on 4 vCPUs (AMD EPYC).", "r²SCAN single point (6 atoms, 968 k-points): 10 s on 4 vCPUs (AMD EPYC).", "Together these used 4.4 vCPU-minutes."]}}